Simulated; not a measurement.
{"formula": "BaYPd2Al4", "space_group": "Amm2", "property": "optical response and colour of a metal", "method": {"name": "r²SCAN", "program": "dft", "known_error": "In our tests on 21 metals, its reflectance near 633 nm missed the measured one by 4 percentage points in the median, but by 19 to 28 in copper, TiN and AuAl₂, and in an earlier test by 38 in VN."}, "notes": ["The spectrum is that of independent particles, without local fields or spin–orbit coupling. The free electrons' damping isn't calculated, but taken as 0.1 eV. The transitions between bands are smeared by 0.1 eV, and their lifetimes, which would smooth peaks and dips, are left out.", "A reflectance is a flat surface's at normal incidence, and the colour is that of its mirror reflection in daylight. They and ε are means over polarisations. The film is free-standing and has that mean ε, and the sunlight is AM1.5G. The sphere is far smaller than the wavelength, and a value for a range is a mean over photon energy.", "The lowest plasmon is taken as the first energy at which ε₁ rises through zero with an ε₂ under 2, or under 5 if that zero is sharp. The strongest peak of energy loss can lie far higher. Over 8 eV ε₁ often grazes zero, so the plasmon can be many eV wide, and another zero could have counted. Its energy hasn't been tested against measurement."], "values": {"unscreened_plasma_energy_of_free_electrons_eV": 3.64, "least_unscreened_plasma_energy_over_polarisations_eV": 3.11, "polarisation_of_plasmon_and_onset": "along b", "lowest_plasmon_eV": 12.3, "interband_onset_eV": null, "reflectance_percent": {"450 nm": 47, "550 nm": 53, "633 nm": 52, "650 nm": 51}, "permittivity_at_633_nm": {"ε1": 0.19, "ε2": 17}, "interband_ε2": {"0.5 eV": 75, "0.75 eV": 37, "1 eV": 24, "1.25 eV": 24, "1.5 eV": 16, "2 eV": 17, "3 eV": 11, "5 eV": 6.0}, "colour_CIELAB": {"L*": 78, "a*": -2, "b*": 5, "C*": 5}, "sunlight_absorbed_by_an_opaque_piece_percent": 43, "daylight_through_a_10_nm_film_percent": 29, "width_of_hyperbolic_range_eV": 0.0, "absorption_of_a_small_sphere_in_water_um2_per_um3": {"400 to 700 nm": 20, "700 to 1350 nm": 7.1}, "mean_interband_ε2_from_800_to_2500_nm": 32}, "structure": {"cell": {"a": 7.356, "b": 4.218, "c": 11.254}, "sites": [["Ba", "2a", 0, 0, 0], ["Y", "2b", 0.5, 0, 0.1009], ["Pd", "2a", 0, 0, 0.2703], ["Pd", "2b", 0.5, 0, 0.8325], ["Al", "4c", 0.2025, 0, 0.722], ["Al", "4c", 0.3174, 0, 0.3724]], "relaxed_in": "r²SCAN", "starting_structure": "a calculated one from the Open Quantum Materials Database"}, "ground_state": {"method": "r²SCAN", "program": "dft", "energy_above_hull_meV_per_atom": 104, "magnetic_order": "none"}, "notes_on_the_results": {"notes": ["The free electrons' plasma energy is 3.64 eV (3.1 along a, 4.3 along b and 3.5 along c). The plasmon is given for light polarised along b, where the crystal conducts best. That polarisation's ε₁ first rises through zero at 3.65 eV, but with an ε₂ of 7.3 that is too damped to count as a plasmon. The lowest zero that is sharp, or has little loss, is the plasmon at 12.30 eV.", "For light polarised along b, the ε₂ of the transitions between bands is already over 1 at 0.3 eV, the lowest energy that is looked at, so no onset is given. A clear window, in which it stays under 1 just above the plasmon, is looked for only where the plasmon lies under 5 eV.", "At 633 nm, by axis, ε is 1.2 + 15i along a, −4.3 + 16i along b and 3.6 + 20i along c. Depending on the polarisation, it reflects 48% along a, 56% along b and 51% along c, a contrast of 8 points.", "The absorption of a small sphere of it in water has no strong, clear peak between 0.5 and 5 eV, but rises to 81 μm² per μm³ by 5 eV. The sphere's plasmon needs ε₁ near −3.5 and a small ε₂.", "From 1.50 eV to 2.56 eV, ε₁ is negative for one polarisation and positive for another, and that is the widest of several such stretches. But to count as hyperbolic it has to be larger in size than ε₂ in both, and no such range is 0.05 eV wide. Within that stretch it comes nearest at 1.84 eV, where ε is 1.2 + 15i along a, −4.7 + 16i along b and 4.4 + 17i along c."]}, "run_times": {"this_property": ["r²SCAN single point with independent-particle optics (8 atoms, 320 k-points, 80-point k-mesh for the optics, 106 bands, k·p interpolation between the k-points): 2.0 min on 4 vCPUs (Intel Xeon)."]}}